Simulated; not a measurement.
{"formula": "La3PtSn3", "space_group": "C2/m", "property": "orbital make-up of the electronic states", "method": {"name": "r²SCAN, with Löwdin's projections of the states", "program": "our DFT code", "known_error": "In our tests on 61 crystals, our DFT code and VASP agreed within 0.05 eV on a centre and 1 point on a share nine times in ten, but another choice of orbitals often changes a share by 10 to 60% of itself, and typically moves a centre by 0.1 eV, or by 0.3 for an early metal's d and 0.7 for a metal's p."}, "notes": ["Our DFT code projects the states on free atoms' orbitals, made orthogonal by Löwdin's method, and our own script averages over energy, so counts and shares are approximate.", "A shell's centre is the mean energy of the middle 80% of its filled states, over all its element's atoms, and its marks are the means around their 10% and 90% points. Its count includes its share of the bonds, so a formally empty shell has one too.", "Energies are from the Fermi level, and states are counted down to −12 eV, or −17 for La 5d, Sn 5s and Sn 5p. A shell may have gaps between its marks, so its centre is a mean and needn't be a level. Weight in a distant band can pull a mark far out, and the centre too.", "Densities of states are of both spins, and are converged to about 5%, except beside narrow peaks and in dips. Those at the Fermi level are averaged over about 0.1 eV, so beside a steep edge they take in its tail.", "The rest of the states lies in shells that aren't named, such as most elements' outer s, or in no orbital, as between the atoms. Most metals' empty p shells aren't projected on, so their neighbours' counts and shares take in part of that weight.", "The d shell of La is wide enough to take in part of the neighbours' states, so its weight in the filled states and at the Fermi level can be too high.", "The f shell of La is empty in the free atom, so its count is mixed in from other states, and its weight in the filled states and at the Fermi level depends much on the projection.", "These states are calculated without spin–orbit coupling, which would split Pt 5d and Sn 5p.", "The remaining notes are on the crystal's structure and ground state.", "r²SCAN can give a metal moments that are too large, or that the real one lacks, and can choose the wrong order."], "caution": "The crystal's structure or ground state is in some doubt; see the notes after the results.", "structure": {"cell": {"a": 11.638, "b": 4.731, "c": 15.678, "beta": 110.66}, "sites": [["La", "4i", 0.0306, 0, 0.3842], ["La", "4i", 0.1, 0, 0.9234], ["La", "4i", 0.2468, 0, 0.2401], ["Pt", "4i", 0.2439, 0, 0.6144], ["Sn", "4i", 0.3513, 0, 0.4673], ["Sn", "4i", 0.3796, 0, 0.9221], ["Sn", "4i", 0.4628, 0, 0.7629]], "relaxed_in": "r²SCAN", "starting_structure": "a calculated one from the Alexandria database"}, "values": {"filled_shells": {"La 5d": {"electrons_per_atom": 2.1, "centre_eV": -2.0, "lower_mark_eV": -6.2, "upper_mark_eV": -0.3}, "La 4f": {"electrons_per_atom": 0.1, "centre_eV": -1.6, "lower_mark_eV": -4.5, "upper_mark_eV": -0.3}, "Pt 5d": {"electrons_per_atom": 9.0, "centre_eV": -3.3, "lower_mark_eV": -4.2, "upper_mark_eV": -2.0}, "Sn 5s": {"electrons_per_atom": 1.4, "centre_eV": -7.49, "lower_mark_eV": -8.8, "upper_mark_eV": -4.1}, "Sn 5p": {"electrons_per_atom": 2.8, "centre_eV": -2.3, "lower_mark_eV": -4.9, "upper_mark_eV": -0.7}}, "states_at_the_fermi_level_per_eV_per_atom": 0.52, "mean_states_per_eV_per_atom_in_ranges_from_the_fermi_level": {"−1.5 to 0 eV": 0.65, "−0.3 to 0 eV": 0.4, "0 to 0.3 eV": 0.67, "0 to 1.5 eV": 0.78}, "shares_at_the_fermi_level_percent": {"La 5d": 62, "Sn 5p": 20, "La 4f": 5, "Pt 5d": 5, "Sn 5s": 2, "the rest": 6}, "states_at_the_fermi_level_per_eV_per_atom_of_its_element": {"La 5d": 0.75, "La 4f": 0.06, "Pt 5d": 0.16, "Sn 5s": 0.019, "Sn 5p": 0.25}}, "ground_state": {"method": "r²SCAN", "program": "our DFT code", "energy_above_hull_meV_per_atom": 19, "magnetic_order": "ferromagnetic", "kind_of_order_is_decided_in_this_method": false}, "notes_on_the_results": {"notes": ["Within 1.5 eV of the Fermi level the density of states, per eV and atom and averaged over about 0.1 eV, is highest (1.44) at the upper end of that range. Within 1.5 eV of the Fermi level it is lowest (0.37) at −0.15 eV.", "The remaining notes are on the crystal's structure and ground state.", "The magnetic order is undecided, since the lowest states are too close to rank with confidence."]}, "run_times": {"this_property": ["Our DFT code, r²SCAN single point with density of states (14 atoms, 8×8×8 k-mesh, 15×15×15 k-mesh for the density of states, spin-polarised): 12 min on 16 vCPUs (AMD EPYC)."]}}